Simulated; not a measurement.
{"formula": "Ba4IrO6", "space_group": "R-3c", "property": "lattice thermal conductivity", "of": {"temperature_K": 300}, "method": {"name": "the phonons' Boltzmann equation with three-phonon, four-phonon and isotope scattering but none by spins, and wave-like tunnelling between branches, on forces from r²SCAN", "program": "The DFT code, phono3py 4.13 and FourPhonon 1.3, with our own scripts for the force constants", "known_error": "Our test against measurement left out runs that failed such a check."}, "notes": ["The crystal is taken as perfectly ordered, and any mixing of its elements on one kind of site, as in a solid solution, would usually lower the conductivity, and greatly if their masses differ widely.", "An element's sites are numbered in the order in which the structure lists them.", "Wavevectors q are in the reciprocal axes of the conventional cell.", "The values leave out spin–orbit coupling.", "The remaining notes are on the crystal's structure and ground state.", "The magnetic orders were compared without spin–orbit coupling, which is strong on Ir, and can change which is lowest.", "r²SCAN can choose the wrong magnetic order, or give one to a crystal that really has none."], "caution": "Some of these results are doubtful; see the notes after them.", "values": {"conductivity_W_per_m_K": null}, "structure": {"cell": {"a": 10.257, "c": 12.625}, "sites": [["Ba", "6a", 0, 0, 0.25], ["Ba", "18e", 0.3674, 0, 0.25], ["Ir", "6b", 0, 0, 0], ["O", "36f", 0.0219, 0.1764, 0.4065]], "relaxed_in": "r²SCAN", "starting_structure": "a calculated one from the Materials Project"}, "ground_state": {"method": "r²SCAN", "program": "dft", "energy_above_hull_meV_per_atom": 0, "magnetic_order": "antiferromagnetic"}, "notes_on_the_results": {"notes": ["The conductivity isn't settled, since the fitted force constants miss the cubic forces by 40.6%, where the limit is 25%. That is a failure of the fit, which in a magnet or a metal can come of the electrons changing their state as the atoms move.", "The solution itself came to 1.65 W/(m K), as a mean over directions. That and the figures below may be far off, and count as no values. The force constants were fitted to the forces in 30 randomly displaced supercells, with Born charges found by perturbation theory with PBEsol+U, on the crystal as relaxed in that, with a U of 2.5 eV on Ir.", "By direction, the solution came to 1.47 W/(m K) in the plane of a and b, and 2.02 along c.", "The forces are those of the antiferromagnetic state that was calculated, at 0 K. Its spins then have less symmetry than the crystal, so the fit averages the force constants over their domains, and misses the harmonic forces by 1.7%. Heat that the spins carry is left out, and so is their scattering of phonons. That scattering would lower the lattice's part, above all where the spins are disordered. In our test at 300 K, MnF₂, MnO and MnTe, and NiO and Fe₂O₃ with a U, came out at 0.7 to 1.4 times their measured conductivities, but Cr₂O₃ at 3.4 times.", "The heat capacity is 2.10 MJ/(m³ K). In displacements as large as classical thermal motion's, the cubic forces are 18% of the harmonic ones. The strongest bonds set that figure, which says little of a loosely held atom. Over all the modes, most of which carry little heat, the phonons' widths are on average 5.5% of their frequencies. Four-phonon collisions make 7% of the scattering of those that carry the heat.", "Half of the heat is carried by phonons below 51 cm⁻¹, and nine tenths below 158, in a spectrum that reaches 519. Half is carried by free paths of over 7.4 nm, in modes that hold 1.8% of the heat capacity. Half is carried by phonons that are faster than 1.9 km/s, and half by those that live longer than 4.3 ps. These medians follow whichever modes still carry the heat, so more scattering can raise them.", "By frequency, in steps of 50 cm⁻¹ from zero, the shares of the heat are 48, 29, 11, 5, 1, 1 and 1%, with 4% above 350. By branch, counted from the lowest at each wavevector, the first 6 carry 14, 20, 20, 3, 5 and 2%, and the other 60 together 35%.", "These are the 8 modes with the largest shares of the heat on this mesh of 375 wavevectors, each with its number of equivalent wavevectors, its frequency, speed and lifetime, and their joint share: branch 3 at q = (1/5, 0, 0), ×6, 30 cm⁻¹, 3.9 km/s, 12 ps, 5.2%; branch 3 at q = (0, 0, 1/5), ×2, 25 cm⁻¹, 4.7 km/s, 31 ps, 4.6%; branch 2 at q = (1/5, 0, 1/5), ×6, 23 cm⁻¹, 2.4 km/s, 23 ps, 3.0%; branch 3 at q = (0, 1/5, 1/5), ×6, 37 cm⁻¹, 3.8 km/s, 7.8 ps, 2.6%; branch 3 at q = (1/5, 0, 1/5), ×6, 37 cm⁻¹, 3.9 km/s, 6.2 ps, 2.2%; branch 2 at q = (1/5, 0, 0), ×6, 16 cm⁻¹, 2.3 km/s, 12 ps, 1.8%; branch 3 at q = (1/5, 1/5, 0), ×6, 51 cm⁻¹, 3.6 km/s, 5.9 ps, 1.5%; branch 1 at q = (1/5, 0, 0), ×6, 12 cm⁻¹, 1.8 km/s, 15 ps, 1.4%. The modes nearest Γ also stand for the longer waves that the mesh misses, so their shares, and those of the lowest frequencies, depend on the mesh.", "It would be 6% higher without four-phonon scattering, the same with one isotope of each element, and the same by relaxation times, which treat every collision as resisting the flow. Tunnelling between modes gives 28% of it, or 0.46 W/(m K), which is left out of the shares of the heat above. Our own correction for the longest sound waves, which phono3py's mesh samples poorly, gives 7% of the conductivity. In grains of 100 nm, whose walls scatter every phonon, it is 1.48 W/(m K), or 90% as much. Of the heat in those grains, tunnelling aside, half is carried below 59 cm⁻¹ and nine tenths below 166, and the lowest three branches carry 49%. With the bulk crystal's tunnelling, the conductivity within such a grain is 1.34 W/(m K) along a, 1.34 along b and 1.76 along c. Tunnelling isn't calculated again for the mean values without four-phonon scattering, with one isotope of each element and in grains, but is held at 0.46 W/(m K).", "By the fitted force constants, the lowest optical mode at Γ is 54 cm⁻¹, with 93% of its kinetic energy on Ba (64% on Ba1 and 29% on Ba2); and the lowest mode of the waves that double the cell, at q = (1/2, 0, 1/2), is 40 cm⁻¹, moving the atoms mostly perpendicular to c, with 80% of its kinetic energy on Ba (53% on Ba2 and 26% on Ba1) and 13% on Ir. Under 40 cm⁻¹ the fit can be off by tens of cm⁻¹, and can hide a weak instability.", "At 300 K its phonons are strongly damped. Heat then also shifts their frequencies, which is left out, and can change the value by a third or more.", "A separate calculation of its harmonic spectrum, by frozen waves, found no imaginary mode at its own wavevectors.", "The remaining notes are on the crystal's structure and ground state.", "A distortion to a lower symmetry strains the crystal by up to 0.7% and shifts atoms by up to 0.04 Å, which is averaged out in the structure that is given.", "The ground state's band edges weren't searched for again with spin–orbit coupling, so its gap with that may be too wide.", "Without a U, the gap in r²SCAN of a compound with moments on an open d shell can be several times too narrow."]}, "run_times": {"this_property": ["Drawing of randomly displaced supercells: 3 s on 4 vCPUs (AMD EPYC).", "r²SCAN single point, 22 runs (spin-polarised): from 7.2 min (220 atoms, 2×2×2 k-mesh) to 67 min (220 atoms, 18 k-points) on 32 vCPUs, summing to 5.7 h.", "r²SCAN single point, 14 runs (spin-polarised): from 5.9 min (176 atoms, 6 k-points) to 9.6 min (132 atoms, 16 k-points) on 16 vCPUs (AMD EPYC), summing to 1.9 h.", "PBEsol+U single point, 7 runs (44 atoms, spin-polarised): from 16 s (16 k-points) to 40 s (64 k-points) on 16 vCPUs (AMD EPYC), summing to 2.8 min.", "PBEsol+U search for the lowest filling of the orbitals (44 atoms, 4 k-points, spin-polarised, light settings): 5.9 min on 4 vCPUs (Intel Xeon).", "PBEsol+U relaxation (44 atoms, 24 k-points, spin-polarised, 7 steps): 33 s on 16 vCPUs (AMD EPYC).", "PBEsol+U single point with band energies, 2 runs (44 atoms, 54 k-points, spin-polarised): 46 s (bands at 10 k-points) and 94 s (bands at 74 k-points) on 16 vCPUs (AMD EPYC).", "PBEsol+U DFPT permittivity and Born charges with their ground state (44 atoms, 54 k-points, 96-point k-mesh for the field's response in a reduced basis, spin-polarised): 28 min on 32 vCPUs (Intel Xeon).", "phono3py and FourPhonon, phonon Boltzmann transport with three-phonon scattering and randomly sampled four-phonon processes, after a fit of force constants to given forces (22 atoms, 375 three-phonon q-points): 5.7 min on 16 vCPUs (AMD EPYC).", "Together these used 232 vCPU-hours."]}}